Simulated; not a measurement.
{"formula": "Rb3Mn2Se4", "space_group": "C2/c", "property": "orbital make-up of the electronic states", "method": {"name": "r²SCAN+rVV10, with Löwdin's projections of the states", "program": "our DFT code", "known_error": "In our tests on 61 crystals, our DFT code and VASP agreed within 0.05 eV on a centre and 1 point on a share nine times in ten, but another choice of orbitals often changes a share by 10 to 60% of itself, and typically moves a centre by 0.1 eV, or by 0.3 for an early metal's d and 0.7 for a metal's p."}, "notes": ["Our DFT code projects the states on free atoms' orbitals, made orthogonal by Löwdin's method, and our own script averages over energy, so counts and shares are approximate.", "A shell's centre is the mean energy of the middle 80% of its filled states, over all its element's atoms, and its marks are the means around their 10% and 90% points. Its count includes its share of the bonds, so a formally empty shell has one too.", "Energies are from the Fermi level, and states are counted down to −12 eV, or −17 for Rb 4p and Se 4p. A shell may have gaps between its marks, so its centre is a mean and needn't be a level. Weight in a distant band can pull a mark far out, and the centre too.", "Densities of states are of both spins, and are converged to about 5%, except beside narrow peaks and in dips. Those at the Fermi level are averaged over about 0.1 eV, so beside a steep edge they take in its tail.", "The empty d shell of Rb isn't projected on, though those of Ca, Sr and Ba are. So the other atoms' figures take in part of that weight, and can read up to about a fifth higher than they would beside one of those three.", "The rest of the states lies in shells that aren't named, such as most elements' outer s, or in no orbital, as between the atoms. Most metals' empty p shells aren't projected on, so their neighbours' counts and shares take in part of that weight.", "These states are calculated without spin–orbit coupling, which would split Rb 4p and Se 4p.", "The remaining notes are on the crystal's structure and ground state.", "r²SCAN+rVV10 can give a metal moments that are too large, or that the real one lacks, and can choose the wrong order."], "values": {"filled_shells": {"Rb 4p": {"electrons_per_atom": 6.0, "centre_eV": -10.82, "lower_mark_eV": -11.1, "upper_mark_eV": -10.6}, "Mn 3d": {"electrons_per_atom": 5.3, "centre_eV": -2.67, "lower_mark_eV": -3.6, "upper_mark_eV": -0.7}, "Se 4p": {"electrons_per_atom": 5.1, "centre_eV": -1.93, "lower_mark_eV": -3.6, "upper_mark_eV": -0.5}}, "states_at_the_fermi_level_per_eV_per_atom": 0.3, "mean_states_per_eV_per_atom_in_ranges_from_the_fermi_level": {"−1.5 to 0 eV": 0.77, "−0.3 to 0 eV": 0.77, "0 to 0.3 eV": 0.14, "0 to 1.5 eV": 0.075}, "shares_at_the_fermi_level_percent": {"Se 4p": 68, "Mn 3d": 27, "the rest": 5}, "states_at_the_fermi_level_per_eV_per_atom_of_its_element": {"Mn 3d": 0.37, "Se 4p": 0.46}}, "structure": {"cell": {"a": 14.857, "b": 10.995, "c": 6.891, "beta": 92.59}, "sites": [["Rb", "4e", 0, 0.0971, 0.25], ["Rb", "8f", 0.116, 0.3663, 0.5267], ["Mn", "8f", 0.2138, 0.1263, 0.9412], ["Se", "8f", 0.1252, 0.3125, 0.0157], ["Se", "8f", 0.1728, 0.0666, 0.6017]], "relaxed_in": "r²SCAN+rVV10", "starting_structure": "a calculated one from the Alexandria database"}, "ground_state": {"method": "r²SCAN+rVV10", "program": "our DFT code", "energy_above_hull_meV_per_atom": 41, "magnetic_order": "antiferromagnetic"}, "notes_on_the_results": {"notes": ["Within 1.5 eV of the Fermi level the density of states, per eV and atom and averaged over about 0.1 eV, is highest (1.23) at −0.80 eV. It stays above half of that from −2.43 to −0.68 eV, which reaches beyond those 1.5 eV. Within 1.5 eV of the Fermi level it is lowest (0.000) at +1.45 eV."]}, "run_times": {"this_property": ["Our DFT code, r²SCAN+rVV10 single point with density of states (18 atoms, 80 k-points, 640-point k-mesh for the density of states, spin-polarised): 12 min on 16 vCPUs (Intel Xeon)."]}}